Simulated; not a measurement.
{"material": "amorphous Fe₅₆Hf₁₈Si₁₆Ta₁₀", "nominal_atomic_percent": {"Fe": 56.0, "Hf": 18.0, "Si": 16.0, "Ta": 10.0}, "how_its_cells_were_made": "The learned potential PET-OMat-S 1.0 cooled 4 melts of about 100 atoms (starting temperature 2400 to 2500 K) at 27 to 28 K/ps, with its pressure corrected to DFT's, to 45% of their starting temperature, and then to 300 K in a few ps. VASP, in r²SCAN at one k-point, with collinear spin from a ferromagnetic start, then relaxed each glass's atoms and volume at 0 K. So fast a quench leaves more disorder than a real glass has, and the composition may really crystallise or unmix.", "cell": "Number 3 of 4. One cell's values scatter about the glass's.", "atoms_in_the_cell": {"Fe": 56, "Hf": 18, "Si": 16, "Ta": 10}, "structure": {"method": "A learned potential's quench, relaxed in r²SCAN by VASP.", "cubic_cell_side_angstrom": 11.223, "positions_angstrom": {"Fe": [[4.87, 8.45, 8.13], [1.91, 0.04, 9.88], [4.42, 10.11, 10.03], [2.5, 7.4, 11.08], [2.28, 5.1, 10.04], [3.99, 4.29, 5.37], [6.15, 0.82, 10.28], [0.64, 7.94, 7.32], [0.17, 9.4, 9.6], [4.2, 6.83, 1.83], [5.88, 7.78, 5.79], [5.03, 10.02, 6.3], [3.69, 11.0, 7.98], [5.24, 0.36, 4.57], [7.32, 8.85, 7.51], [4.01, 1.98, 6.55], [1.75, 1.13, 0.87], [6.21, 10.58, 8.5], [5.91, 2.73, 5.21], [7.63, 1.18, 4.34], [5.85, 1.51, 2.63], [4.55, 7.23, 10.15], [3.71, 2.6, 1.62], [8.36, 10.32, 9.98], [9.18, 5.29, 4.77], [3.97, 4.78, 0.57], [9.63, 3.08, 9.08], [6.86, 3.47, 9.38], [1.82, 5.75, 1.27], [9.74, 6.78, 2.74], [10.75, 2.35, 0.14], [0.96, 2.89, 9.45], [2.7, 6.71, 8.25], [8.03, 1.07, 8.42], [6.72, 0.52, 6.42], [7.31, 9.77, 5.26], [11.02, 2.77, 7.1], [10.95, 1.57, 2.39], [0.88, 9.45, 5.02], [11.09, 8.93, 2.83], [5.34, 3.91, 7.38], [0.18, 0.55, 5.91], [7.8, 3.54, 4.03], [8.65, 3.78, 0.12], [2.03, 6.16, 5.64], [4.41, 6.13, 6.82], [7.36, 0.1, 0.99], [9.09, 6.19, 0.54], [6.42, 5.32, 5.42], [8.86, 8.42, 4.07], [1.62, 2.14, 3.26], [0.41, 4.52, 5.09], [9.09, 0.8, 6.31], [3.49, 0.33, 2.7], [1.85, 1.44, 7.67], [2.52, 8.9, 9.11]], "Hf": [[6.7, 6.24, 8.08], [9.67, 10.83, 3.73], [9.84, 9.56, 6.8], [3.64, 2.38, 9.82], [5.49, 9.11, 0.96], [0.05, 7.68, 0.7], [4.36, 9.23, 3.7], [8.04, 3.32, 6.81], [10.68, 10.86, 0.62], [10.64, 0.64, 8.81], [6.82, 7.14, 3.23], [10.8, 4.37, 2.31], [10.6, 5.45, 7.5], [6.56, 5.98, 0.12], [8.49, 8.76, 1.16], [5.41, 4.41, 2.92], [2.43, 4.18, 7.54], [9.32, 7.7, 9.36]], "Si": [[6.94, 10.22, 3.03], [5.78, 1.75, 8.12], [8.36, 7.18, 6.09], [1.71, 3.48, 0.62], [1.32, 10.26, 7.46], [3.89, 2.29, 4.0], [8.55, 1.49, 10.63], [8.6, 5.14, 9.48], [0.75, 7.01, 9.41], [4.59, 4.98, 9.33], [4.35, 0.53, 0.56], [1.67, 2.55, 5.52], [6.69, 8.47, 9.84], [4.22, 6.54, 4.37], [8.05, 4.85, 2.16], [1.25, 10.84, 2.97]], "Ta": [[2.71, 0.09, 5.28], [1.94, 7.52, 3.11], [10.98, 4.93, 10.58], [10.92, 7.18, 5.05], [6.17, 2.84, 0.48], [2.52, 9.71, 0.86], [3.04, 8.43, 6.23], [2.48, 4.59, 3.34], [10.12, 2.5, 4.62], [8.6, 2.11, 2.0]]}}, "density": {"method": "The volume that VASP's r²SCAN gave after the learned potential's quench.", "known_error": "Against 31 measured amorphous metals it was 3% high on average, and its root-mean-square error in a change was 9%.", "g_per_cm3": 10.1}}